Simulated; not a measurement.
{"formula": "FePtAl2", "space_group": "P4/mmm", "property": "optical response and colour of a metal", "method": {"name": "r²SCAN", "program": "dft", "known_error": "In our tests on 21 metals, its reflectance near 633 nm missed the measured one by 4 percentage points in the median, but by 19 to 28 in copper, TiN and AuAl₂, and in an earlier test by 38 in VN."}, "notes": ["The spectrum is that of independent particles, without local fields or spin–orbit coupling. The free electrons' damping isn't calculated, but taken as 0.1 eV. The transitions between bands are smeared by 0.1 eV, and their lifetimes, which would smooth peaks and dips, are left out.", "A reflectance is a flat surface's at normal incidence, and the colour is that of its mirror reflection in daylight. They and ε are means over polarisations. The film is free-standing and has that mean ε, and the sunlight is AM1.5G. The sphere is far smaller than the wavelength, and a value for a range is a mean over photon energy. The dip is the lowest clear local minimum from 390 to 750 nm, and its place is only rough.", "These are the figures of the magnetic order that is given, and can change much with that order. The plasma energy and colour can be far off if the moments are false.", "The lowest plasmon is taken as the first energy at which ε₁ rises through zero with an ε₂ under 2, or under 5 if that zero is sharp. The strongest peak of energy loss can lie far higher. Over 8 eV ε₁ often grazes zero, so the plasmon can be many eV wide, and another zero could have counted. Its energy hasn't been tested against measurement.", "The remaining notes are on the crystal's structure and ground state.", "r²SCAN puts the magnetic metals Cr, Fe and Co too low in energy beside many of their compounds, so one that has been made can seem unstable, most of all where that element is among its competing phases.", "r²SCAN can give a metal moments that are too large, or that the real one lacks, and can choose the wrong order."], "values": {"unscreened_plasma_energy_of_free_electrons_eV": 5.84, "least_unscreened_plasma_energy_over_polarisations_eV": 5.5, "polarisation_of_plasmon_and_onset": "along c", "lowest_plasmon_eV": 19.7, "interband_onset_eV": null, "reflectance_percent": {"450 nm": 44, "550 nm": 50, "633 nm": 45, "650 nm": 44}, "permittivity_at_633_nm": {"ε1": 5.5, "ε2": 15}, "dip_in_reflectance": {"wavelength_nm": 660, "reflectance_percent": 44}, "interband_ε2": {"0.5 eV": 37, "0.75 eV": 14, "1 eV": 8.1, "1.25 eV": 10, "1.5 eV": 13, "2 eV": 16, "3 eV": 13, "5 eV": 7.3}, "colour_CIELAB": {"L*": 75, "a*": -5, "b*": 5, "C*": 7}, "sunlight_absorbed_by_an_opaque_piece_percent": 45, "daylight_through_a_10_nm_film_percent": 26, "width_of_hyperbolic_range_eV": 0.0, "absorption_of_a_small_sphere_in_water_um2_per_um3": {"400 to 700 nm": 15, "700 to 1350 nm": 8.8}, "mean_interband_ε2_from_800_to_2500_nm": 13}, "structure": {"cell": {"a": 3.994, "c": 3.394}, "sites": [["Fe", "1a", 0, 0, 0], ["Pt", "1c", 0.5, 0.5, 0], ["Al", "2e", 0, 0.5, 0.5]], "relaxed_in": "r²SCAN", "starting_structure": "a calculated one from the Alexandria database"}, "ground_state": {"method": "r²SCAN", "program": "dft", "energy_above_hull_meV_per_atom": 99, "magnetic_order": "ferromagnetic"}, "notes_on_the_results": {"notes": ["The free electrons' plasma energy is 5.84 eV (5.5 across c and 6.5 along c). The plasmon is given for light polarised along c, where the crystal conducts best. That polarisation's ε₁ first rises through zero at 1.66 eV, but with an ε₂ of 14 that is too damped to count as a plasmon. The lowest zero that is sharp, or has little loss, is the plasmon at 19.70 eV.", "Up to 8 eV, the mean ε₂ of the transitions between bands has a local peak of 18 at 2.2 eV. For light polarised along c, the ε₂ of the transitions between bands is already over 1 at 0.3 eV, the lowest energy that is looked at, so no onset is given. A clear window, in which it stays under 1 just above the plasmon, is looked for only where the plasmon lies under 5 eV.", "The absorption of a small sphere of it in water has no strong, clear peak between 0.5 and 5 eV, but rises to 62 μm² per μm³ by 5 eV. The sphere's plasmon needs ε₁ near −3.5 and a small ε₂.", "From 4.94 eV to 6.92 eV, ε₁ is negative for one polarisation and positive for another, and that is the widest of several such stretches. But to count as hyperbolic it has to be larger in size than ε₂ in both, and no such range is 0.05 eV wide. Within that stretch it comes nearest at 5.46 eV, where ε is 1.0 + 6.6i across c and −1.1 + 6.9i along c.", "The remaining notes are on the crystal's structure and ground state.", "Another structure of this formula, one built by analogy with a form of RuPtAl₂, in space group Fm-3m, lies 24 meV per atom below the crystal."]}, "run_times": {"this_property": ["r²SCAN single point with independent-particle optics (4 atoms, 3,744 k-points, 1,872-point k-mesh for the optics, 50 bands, k·p interpolation between the k-points, spin-polarised): 76 s on 4 vCPUs (AMD EPYC)."]}}